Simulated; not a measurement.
{"formula": "CuAl3As2Se2", "space_group": "P-4m2", "property": "point defect", "of": {"defect": "Cu vacancy"}, "method": {"name": "DD-RSH-CAM supercell at one k-point, with the atoms held where r²SCAN left them after a search in PBEsol, and corrected for its size", "program": "VASP 6.6.1, with our DFT code for the band gap and the permittivities, and pydefect 0.10.1 for the correction", "known_error": "This sort of defect wasn't checked systematically, but donors' levels deeper than 0.1 eV were 0.4 eV from measured ones on average, and anion vacancies' 0.2 eV."}, "notes": ["Charges from +1 to −1 were calculated, in a supercell of 64 atoms whose images lie 11.2 Å apart. There, at one mean-value k-point, away from Γ, VASP relaxed six defect structures with PBEsol, and then, with r²SCAN, the best at each charge that the defect held. A relaxation stops, often at its first step in the second functional, once it is predicted to gain under 4 meV more in the first or 8 meV in the second, and that gain is counted. One that runs out of steps may have up to 50 meV left. The size correction (after Kumagai and Oba) uses a static permittivity of 9.4 to 9.7 by axis.", "A shallow level's depth isn't the hybrid's own, since the model takes its mass and permittivity from the study in r²SCAN.", "The remaining notes are on the crystal's structure and ground state.", "r²SCAN puts Cu's and Ag's filled d levels too high, so such a compound's gap is typically 0.6 to 1.1 eV too narrow, and can close."], "caution": "Some of these results are doubtful; see the notes after them.", "structure": {"cell": {"a": 3.972, "c": 11.271}, "sites": [["Cu", "1a", 0, 0, 0], ["Al", "1d", 0, 0, 0.5], ["Al", "2f", 0.5, 0.5, 0.2469], ["As", "2g", 0, 0.5, 0.3728], ["Se", "2g", 0, 0.5, 0.8779]], "relaxed_in": "r²SCAN", "starting_structure": "a calculated one, made by putting other elements into a structure from the Materials Project or the Crystallography Open Database and relaxing it with the learned potential PET-OMat"}, "values": {"host_band_gap_eV": 2.44, "stable_charges": [0, -1], "transition_levels": [{"charges": "0/-1", "above_valence_band_eV": 0.14, "below_conduction_band_eV": 2.3, "kind": "shallow acceptor"}]}, "ground_state": {"method": "r²SCAN", "program": "our DFT code", "energy_above_hull_meV_per_atom": 10, "magnetic_order": "none"}, "notes_on_the_results": {"notes": ["VASP then ran DD-RSH-CAM on two of the defect's structures and on the perfect cell, with the atoms held. Those are the states that were stable in r²SCAN or might become so, and the hybrid hasn't tested any other charge. The valence-band top is the perfect cell's highest level, moved by r²SCAN's step from its k-point to the true top, and the gap of 2.4 eV is DD-RSH-CAM's by our DFT code. DD-RSH-CAM's share of exact exchange falls from 100% at short range to 13% at long range, which is the inverse of the crystal's electronic permittivity, and is half way between at 0.4 Å. In our tests DD-RSH-CAM gives Cu₂O its measured gap, but makes those of CuCl, CuBr and CuI 0.5 to 0.8 eV too wide.", "As the Fermi level rises through the gap, the defect's charge goes from 0 to −1. (0/−1) is shallow: no deeper state of its hole was found, and a hydrogen-like model with a calculated band mass of 0.93 free-electron masses binds it by roughly 0.14 eV. No positive state was found to be stable in the gap.", "Counting from the valence-band top, the study from r²SCAN's energies, in HSE06's gap of 2.0 eV, has (0/−1) shallow, about 0.14 eV from the valence-band top by a hydrogen-like model.", "At a charge of −1, its 4 nearest Se (at first 2.42 Å away) move about 0.05 Å inwards.", "In DD-RSH-CAM some of the charge is in a band at a charge of 0, so that state is left out.", "These further numbers aren't settled. A state at a charge of 0 isn't counted, since some of the charge is in a band. If it is counted, then by DD-RSH-CAM's own states, at 0 and −1, (0/−1) lies 0.33 eV above the valence-band top. The energy of so spread a hole depends on the cell. At its one k-point, the perfect crystal's highest filled level lies 0.08 eV below the valence-band top, and the hole gains up to 0.21 eV by exchange with itself."]}, "run_times": {"this_property": ["Our DFT code, r²SCAN DFPT permittivity and Born charges with their ground state (8 atoms, 128 k-points, further k-points of its own for the field's response): 95 s on 4 vCPUs (Intel Xeon 6975P-C).", "Our DFT code, RPA@r²SCAN dielectric matrix at one q-point with its ground state (8 atoms, 4 k-points, 742 empty bands, 150 eV screening cutoff): 11 s on 16 vCPUs (AMD EPYC).", "Our DFT code, DD-RSH-CAM single point (8 atoms, 147 k-points): 43 s on 16 vCPUs (AMD EPYC).", "Our DFT code, DD-RSH-CAM's screened stand-in single point with band energies (8 atoms, 147 k-points, bands at 3 k-points): 1.9 min on 16 vCPUs (AMD EPYC).", "Our DFT code, r²SCAN single point (8 atoms, 50 k-points): 8 s on 4 vCPUs (AMD EPYC).", "Our DFT code, HSE06 single point with band energies (8 atoms, 147 k-points, bands at 3 k-points): 88 s on 16 vCPUs (AMD EPYC).", "Our DFT code, r²SCAN single point with band energies (8 atoms, 150 k-points, bands at 4 k-points): 13 s on 4 vCPUs (AMD EPYC).", "Our DFT code, r²SCAN DFPT Γ-point phonons, permittivity and Born charges with their ground state (8 atoms, 128 k-points, further k-points of its own for the field's response): 41 s on 16 vCPUs (AMD EPYC).", "pydefect, finite-size charge corrections, 6 runs: 2 to 3 s each on 4 vCPUs (AMD EPYC), summing to 13 s.", "Its runs, timed or not, include those on the perfect crystal, and the semilocal search for the defect's structures."]}}